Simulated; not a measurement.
{"formula": "Li2ZrGeS4", "space_group": "P2/m", "property": "effective masses", "method": {"name": "r²SCAN without spin–orbit coupling or phonons, as the bare bands' conductivity masses, averaged over each edge's carriers at 300 K", "program": "The DFT code and BoltzTraP2 26.3.1"}, "notes": ["A carrier's mass is the harmonic mean over directions.", "The distance to the next band is the least at one k-point, among the states within 0.1 eV of the edge.", "Coordinates of k are in the reciprocal axes of the conventional cell."], "caution": "Some of these results are doubtful; see the notes after them.", "values": {"electron_mass_mₑ": 0.6, "electron_masses_by_direction_mₑ": {"along b": 0.3, "along [101]": 0.66, "along [10−1]": 6.5}, "electron_density_of_states_mass_mₑ": 0.98, "effective_density_of_conduction_states_at_300_K_per_cm3": 2.4e+19, "conduction_bottom_at": "Γ", "distance_to_the_next_conduction_band_eV": 1.55, "hole_mass_mₑ": 0.45, "hole_masses_by_direction_mₑ": {"at 2° from c": 0.2, "along b": 0.82, "at 2° from the normal to the bc plane": 1.9}, "hole_density_of_states_mass_mₑ": 0.75, "effective_density_of_valence_states_at_300_K_per_cm3": 1.6e+19, "valence_top_at": "zone-boundary point k = (0, 0.5, 0)", "distance_to_the_next_valence_band_eV": 1.44}, "structure": {"cell": {"a": 6.373, "b": 3.736, "c": 6.581, "beta": 109.19}, "sites": [["Li", "1a", 0, 0, 0], ["Li", "1f", 0, 0.5, 0.5], ["Zr", "1e", 0.5, 0.5, 0], ["Ge", "1g", 0.5, 0, 0.5], ["S", "2m", 0.2606, 0, 0.7589], ["S", "2n", 0.2591, 0.5, 0.2415]], "relaxed_in": "r²SCAN", "starting_structure": "a calculated one from the Alexandria database"}, "ground_state": {"method": "r²SCAN", "program": "dft", "energy_above_hull_meV_per_atom": 60, "magnetic_order": "none"}, "notes_on_the_results": {"notes": ["The gap of these bands, 0.11 eV, is well under HSE06's with spin–orbit coupling, 0.48, so a light band's mass is probably too light.", "The remaining notes are on the crystal's structure and ground state.", "In r²SCAN, a gap as narrow as this crystal's is often half the real one, or less."], "on_the_method": {"known_error": "These bands' gap is far from HSE06's, which our tests don't cover, and a light band's mass can then be off by a factor of two or more."}}, "run_times": {"this_property": ["r²SCAN single point with band energies (8 atoms, 144 k-points, bands at 104 k-points): 15 s on 4 vCPUs (Intel Xeon).", "r²SCAN single point with band energies, 4 runs (8 atoms, 144 k-points): from 7 s (bands at 262 k-points) to 11 s (bands at 281 k-points) on 16 vCPUs (Intel Xeon), summing to 34 s.", "BoltzTraP2, band interpolation and Boltzmann transport (8 atoms, 2 bands, 611 irreducible k-points): 5 s on 4 vCPUs (AMD EPYC).", "Together these used 10 vCPU-minutes."]}}